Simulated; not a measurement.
{"formula": "TiPd4Au", "space_group": "Cmme", "property": "plasma frequency and Fermi velocity", "method": {"name": "r²SCAN", "program": "The DFT code and BoltzTraP2 26.3.1", "known_error": "In our tests on 28 metals, its plasma frequencies missed the measured ones by 13% in the median and were mostly too high, most of all in the magnets Fe and FeSn, at 1.7 and 2.6 times the measured."}, "notes": ["BoltzTraP2 interpolated the bands from 508 irreducible k-points. The sums over the Fermi surface are at 300 K, without spin–orbit coupling. The plasma frequency is Drude's, unscreened. All electrons are taken to have one mean free path λ, which isn't calculated. Correlations that make electrons heavier are left out."], "structure": {"cell": {"a": 5.625, "b": 7.82, "c": 8.337}, "sites": [["Ti", "4g", 0, 0.25, 0.1777], ["Pd", "4a", 0.25, 0, 0], ["Pd", "4g", 0, 0.25, 0.4926], ["Pd", "8l", 0.25, 0, 0.3316], ["Au", "4g", 0, 0.25, 0.8347]], "relaxed_in": "r²SCAN", "starting_structure": "a calculated one from the Alexandria database"}, "values": {"plasma_frequency_eV": 2.82, "rms_fermi_velocity_1e5_m_per_s": 2.67, "resistivity_times_mean_free_path_1e-16_ohm_m2": 19.5, "lowest_plasma_frequency_eV": 2.03, "highest_plasma_frequency_eV": 3.41, "resistivity_times_mean_free_path_along_best_axis_1e-16_ohm_m2": 15.2, "resistivity_times_mean_free_path_along_worst_axis_1e-16_ohm_m2": 26.1}, "ground_state": {"method": "r²SCAN", "program": "dft", "energy_above_hull_meV_per_atom": 50, "magnetic_order": "none"}, "notes_on_the_results": {"notes": ["The plasma frequency is 3.41 eV along a, 2.86 along b and 2.03 along c, with a root mean square of 2.82. On their own k-mesh, these sums have 0.65 states per eV and atom at the Fermi level.", "The resistivity times λ is 15.2 × 10⁻¹⁶ Ω m² along a, 20.1 along b and 26.1 along c, with a harmonic mean of 19.5."]}, "run_times": {"this_property": ["r²SCAN single point with band energies, 5 runs (12 atoms, 256 k-points): from 10 s (bands at 82 k-points) to 39 s (bands at 320 k-points) on 16 vCPUs, summing to 1.8 min.", "BoltzTraP2, band interpolation and Boltzmann transport, 3 runs (12 atoms, 8 bands): from 3 s (82 irreducible k-points) to 5 s (200 irreducible k-points) on 4 vCPUs (AMD EPYC), summing to 12 s.", "Together these used 29 vCPU-minutes."]}}